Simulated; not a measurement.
{"formula": "Ca2Pd(PO4)2", "space_group": "C2/m", "property": "refractive index and optical absorption", "method": {"name": "r²SCAN by independent particles, moved to HSE06's gap, without excitons, local fields, phonons or spin–orbit coupling", "program": "dft", "known_error": "In our tests on 54 crystals with direct gaps over 1.2 eV, it missed the refractive index measured below the gap by 3% on average, while Abbe numbers were about a quarter too high, and absorption near the edge was often only half the measured."}, "notes": ["If this gap lies between the filled and the empty d levels of Pd, excitations within that shell can absorb light far below it.", "The onsets share the error of HSE06's gap. We have no test on such crystals, and in our tests on nine compounds of Pd, Pt or Ir without moments, none an oxide, fluoride or chloride, HSE06 missed the measured gap by 0.3 eV on average, either way.", "Coordinates of k are in the reciprocal axes of the conventional cell.", "The remaining notes are on the crystal's structure and ground state.", "In our tests on compounds of Rh, Ir, Pd, Pt or Au with oxygen or a halogen, the gap in r²SCAN was typically 30 to 50% narrower than HSE06's, which may itself be too wide."], "values": {"refractive_index_at_long_wavelengths": 1.73, "electronic_permittivity": 3.0, "refractive_index_at_589_nm": 1.76, "refractive_index_at_589_nm_by_polarisation": {"at 9° from c": 1.68, "along b": 1.77, "nearly perpendicular to the bc plane": 1.81}, "birefringence_at_long_wavelengths": 0.108, "birefringence_at_589_nm": 0.124, "abbe_number": 39, "onset_of_direct_absorption_at_1_per_μm_eV": 3.87, "onset_above_band_gap_eV": 0.19, "onset_of_direct_absorption_at_10_per_μm_eV": 5.09, "direct_absorption_at_589_nm_per_μm": 0, "efficiency_of_an_ideal_solar_cell_0.5_μm_thick_by_direct_absorption_percent": 0.2}, "structure": {"cell": {"a": 11.203, "b": 5.095, "c": 6.298, "beta": 107.99}, "sites": [["Ca", "4i", 0.3349, 0, 0.2786], ["Pd", "2a", 0, 0, 0], ["P", "4i", 0.3465, 0, 0.7756], ["O", "4i", 0.2147, 0, 0.6108], ["O", "4i", 0.4478, 0, 0.6629], ["O", "8j", 0.1425, 0.258, 0.0656]], "relaxed_in": "r²SCAN", "starting_structure": "a calculated one, made by putting other elements into a structure from the Materials Project or the Crystallography Open Database and relaxing it with the learned potential PET-OMat"}, "ground_state": {"method": "r²SCAN", "program": "dft", "energy_above_hull_meV_per_atom": 37, "magnetic_order": "none"}, "notes_on_the_results": {"notes": ["Every transition is moved up by 1.67 eV, which makes the least direct gap 3.68 eV, as in HSE06. That is also its band gap.", "The transition across r²SCAN's least direct gap, at a point near k = (0, 0.49, 0.5), is weak: its Kane energy 2|p|²/m is 0.01 eV, as a mean over polarisations. No transition at that point up to 3.0 eV higher has a mean Kane energy of 1 eV.", "Some polarisation reaches 1 per μm at 3.69 eV, and at 5.32 eV all of them do, a spread of 1.63 eV. The first polarisation lies at 41° from a and the last at 20° from c, 88° apart. In between, the strongest absorption falls back to 0.66 per μm, at 3.80 eV.", "Up to 11 eV, the mean ε₂, smoothed, has peaks of 1.7 at 5.4 eV, 1.6 at 7.0 eV, 1.8 at 7.7 eV and 3.3 at 10.6 eV."]}, "run_times": {"this_property": ["HSE06 single point with band energies (13 atoms, 50 k-points, bands at 6 k-points): 16 s on 16 vCPUs (AMD EPYC).", "r²SCAN single point with independent-particle optics, 2 runs (13 atoms, 96 k-points): 15 s (1 k-point for the optics, 34 empty bands) and 5.7 min (53 empty bands) on 4 vCPUs (AMD EPYC).", "Together these used 28 vCPU-minutes."]}}